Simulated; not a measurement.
{"formula": "C4H10DyN3O12", "space_group": "P-1", "property": "relaxed structure and formation energy", "method": {"name": "r²SCAN+rVV10", "program": "our DFT code", "known_error": "On molecular and organic crystals with hydrogen in our tests, none with a Hubbard U, it put 14 formation energies 0.1 eV per atom below their measured enthalpies, and made volumes 5% too small, on average. Its competing phases and elements may have used any of our builds. Put on one zero, their energies agreed within 0.13 meV per atom in nine of ten, but about one magnetic run in fifty ended in another state."}, "notes": ["The hull is built from a list of measured and predicted phases of these elements, in the same method. Most of those were relaxed by a learned potential and then loosely by DFT, which in a few left the potential's cell as it was.", "The formation energy leaves out zero-point energy, which matters with so much hydrogen, and in our tests those of compounds rich in N–H bonds lay 0.06 to 0.19 eV per atom below their measured enthalpies.", "An organic compound can lie far above the hull and still keep, since its bonds change only over high barriers.", "The groups are judged by their atoms' distances, and leave out bonds to metals.", "A label such as C1 counts that element's sites, in the structure's order.", "Our list of phases has no other structure of this formula, so none was compared.", "Dy is calculated as trivalent, with its 4f electrons held in the core, so their moment and levels are left out. Its PAW file is pslibrary's, regenerated with an added f projector that was set by agreement with VASP.", "Holding 4f in the core leaves false steps in formation energy from one lanthanide to the next. In our tests against measurement, and relative to La₂O₃, the sesquioxides in plain r²SCAN are bound too weakly by 0.4 eV for each Pr, 0.25 for Nd and 0.1 for Sm, and too strongly by up to 0.1 for Tb to Er and 0.2 for Tm. Gd's and Lu's, with 4f in the valence, are 0.15 and 0.2 too weak on that scale. The steps are smaller in alloys. The energy above the hull mostly cancels these steps. A frozen 4f shell overstates the lanthanides' contraction. In our r²SCAN tests against measured cells, insulators' volumes were typically 2% too large with Pr or Nd and 1 to 2% too small with Dy to Tm, against 0.5% too large with Y, La or Lu.", "The gap in r²SCAN+rVV10 is usually too narrow, but the 4f levels that are left out, above all Pr's and Tb's, can really lie inside a wide gap, and make the real one narrower still."], "structure": {"cell": {"a": 7.871, "b": 8.675, "c": 9.564, "alpha": 66.84, "beta": 89.26, "gamma": 71.39}, "sites": [["Dy", "2i", 0.0909, 0.4798, 0.2567], ["C", "2i", 0.0968, 0.7416, 0.4406], ["C", "2i", 0.1117, 0.1908, 0.0881], ["C", "2i", 0.1715, 0.8892, 0.4195], ["C", "2i", 0.195, -0.0086, 0.1414], ["O", "2i", 0.0145, 0.2791, 0.465], ["O", "2i", 0.0173, 0.2708, 0.9597], ["O", "2i", 0.1422, 0.2614, 0.1723], ["O", "2i", 0.1539, 0.6502, 0.3648], ["O", "2i", 0.205, 0.3439, 0.6958], ["O", "2i", 0.2133, 0.5057, 0.8167], ["O", "2i", 0.2648, 0.8293, 0.8188], ["O", "2i", 0.3394, 0.5133, 0.1199], ["O", "2i", 0.3638, 0.2909, 0.4231], ["O", "2i", 0.4349, 0.9572, 0.6684], ["O", "2i", 0.4716, 0.8917, 0.9124], ["O", "2i", 0.4555, 0.387, 0.7323], ["N", "2i", 0.2928, 0.9066, 0.2989], ["N", "2i", 0.2938, 0.4106, 0.7493], ["N", "2i", 0.3894, 0.8907, 0.8039], ["H", "2i", 0.0623, 1.0166, 0.3869], ["H", "2i", 0.0911, 0.934, 0.1384], ["H", "2i", 0.2459, 0.86, 0.5278], ["H", "2i", 0.2912, 0.9621, 0.0643], ["H", "2i", 0.3098, 0.6033, 0.0146], ["H", "2i", 0.3367, 0.2224, 0.5233], ["H", "2i", 0.3725, 0.9796, 0.3056], ["H", "2i", 0.3824, 0.7824, 0.3155], ["H", "2i", 0.43, 0.5384, 0.1685], ["H", "2i", 0.4413, 0.2018, 0.3889]], "relaxed_in": "r²SCAN+rVV10", "before_relaxation": {"source": "a measured one from the Crystallography Open Database", "space_group": "P-1", "cell": {"a": 7.973, "b": 8.756, "c": 9.748, "alpha": 66.95, "beta": 88.29, "gamma": 73.13}, "sites": [["Dy", "2i", 0.0783, 0.4809, 0.2564], ["C", "2i", 0.1013, 0.7413, 0.4327], ["C", "2i", 0.106, 0.2003, 0.0848], ["C", "2i", 0.167, 0.8906, 0.4071], ["C", "2i", 0.183, 0.006, 0.1307], ["O", "2i", 0.006, 0.2831, 0.4568], ["O", "2i", 0.0188, 0.2825, 0.9593], ["O", "2i", 0.131, 0.263, 0.1733], ["O", "2i", 0.1521, 0.6572, 0.3421], ["O", "2i", 0.2111, 0.3478, 0.6945], ["O", "2i", 0.224, 0.5119, 0.8098], ["O", "2i", 0.236, 0.877, 0.797], ["O", "2i", 0.3258, 0.5178, 0.1153], ["O", "2i", 0.3421, 0.2981, 0.4132], ["O", "2i", 0.44, 0.9584, 0.6625], ["O", "2i", 0.455, 0.898, 0.897], ["O", "2i", 0.4639, 0.371, 0.748], ["N", "2i", 0.2831, 0.9196, 0.2806], ["N", "2i", 0.3044, 0.4075, 0.7514], ["N", "2i", 0.373, 0.91, 0.7869], ["H", "2i", 0.0683, 0.9948, 0.3846], ["H", "2i", 0.089, 0.9559, 0.1319], ["H", "2i", 0.2338, 0.8696, 0.4979], ["H", "2i", 0.2609, 0.9841, 0.0575], ["H", "2i", 0.2953, 0.6322, 0.0613], ["H", "2i", 0.34, 0.24, 0.512], ["H", "2i", 0.3477, 0.9856, 0.2878], ["H", "2i", 0.3579, 0.8162, 0.2897], ["H", "2i", 0.4011, 0.5473, 0.1599], ["H", "2i", 0.42, 0.22, 0.38]]}}, "values": {"formation_energy_eV_per_atom": -0.973, "energy_above_hull_meV_per_atom": 349, "band_gap_eV": 3.67, "gap_is_direct": true, "least_direct_gap_eV": 3.67, "density_g_per_cm3": 2.68, "volume_Å3_per_atom": 9.4, "magnetic_order_without_4f_moments": "none", "covalent_groups_of_non_metals_per_formula_unit": {"C4H6NO4": 1, "NO3": 2, "H2O": 2}, "dimensions_of_bonding": 2, "is_polar": false, "nearest_neighbours_Å": {"O–H": 0.97, "N–H": 1.03, "C–H": 1.09, "O–N": 1.23, "C–O": 1.25, "Dy–O": 2.24}, "neighbours": {"Dy": "8 O at 2.24 to 2.49 Å", "C1 and C2": "2 O at 1.25 Å (126° apart) and 1 C at 1.51 to 1.52 Å", "C3 and C4": "2 H at 1.09 Å (108° apart), 1 N at 1.48 Å and 1 C at 1.51 to 1.52 Å (N–C–C 111°)", "O1, O2, O3 and O4": "1 C at 1.25 Å and 1 Dy at 2.24 to 2.30 Å", "O5 and O6": "1 N at 1.25 to 1.26 Å and 1 Dy at 2.45 to 2.49 Å", "O7, O10, O11 and O12": "1 N at 1.23 to 1.29 Å", "O8 and O9": "2 H at 0.97 to 0.98 Å (105 to 106° apart) and 1 Dy at 2.37 Å", "N1": "2 H at 1.03 and 1.04 Å (106° apart) and 2 C at 1.48 Å (C–N–C 113°)", "N2 and N3": "3 O at 1.23 to 1.29 Å", "H1, H2, H3 and H4": "1 C at 1.09 Å", "H5 and H6": "1 O at 0.97 Å, facing 1 O at 2.04 to 2.05 Å (O–H···O 133 to 165°)", "H7 and H8": "1 N at 1.03 to 1.04 Å, facing 1 O at 1.82 Å (N–H···O 158 to 163°)", "H9 and H10": "1 O at 0.98 Å, facing 1 O at 1.70 to 1.73 Å (O–H···O 166 to 177°)"}, "lowest_mixture_of_other_formulas": [{"formula": "NH4HCO3", "space_group": "Pccn", "share_of_atoms": 0.556, "formation_energy_eV_per_atom": -0.965, "structure_is_from": "the Materials Project"}, {"formula": "Dy2(CO3)3", "space_group": "I2_13", "share_of_atoms": 0.233, "formation_energy_eV_per_atom": -2.484, "structure_is_by_analogy": true}, {"formula": "CO2", "space_group": "Pa-3", "share_of_atoms": 0.083, "formation_energy_eV_per_atom": -1.384, "structure_is_from": "the Materials Project"}, {"formula": "H2O", "space_group": "R-3", "share_of_atoms": 0.083, "formation_energy_eV_per_atom": -1.067, "structure_is_from": "the Materials Project"}, {"formula": "N2", "space_group": "P4_2/mnm", "share_of_atoms": 0.044, "formation_energy_eV_per_atom": -0.047, "structure_is_from": "the Materials Project"}], "energy_above_that_mixture_meV_per_atom": 349}, "measured": ["The calculation began from the structure of COD 7033204 (doi:10.1039/c4dt03096f).", "Measured: volume 9.94 Å³/atom (296 K, diffraction)."], "notes_on_the_results": {"notes": ["DFT reaches this structure both by itself and after a learned potential has taken the relaxation's first steps. No distortion of lower symmetry was looked for, except any that an order of spins or orbitals brings, so the crystal may be unstable against one.", "Its volume ends 5% smaller than in the measured structure from which it began. The calculation leaves out thermal and zero-point expansion.", "Through its 8 O, Dy shares an edge with 1 N. Through its 3 O, N2 shares an edge with 1 Dy. Through its 3 O, N3 shares no corner. That count leaves out C.", "The strongest bonds, judged by their lengths, form layers and separate NO₃ groups, and the shortest contact between those is O–H at 1.70 Å. Between atoms other than H it is O–O at 2.68 Å.", "The formation energy is relative to hcp Dy (taken without spin, though weak 5d moments would lower that metal by about 20 meV per atom in r²SCAN with 4f frozen), graphite, O₂ molecules, N₂ molecules and H₂ molecules.", "The relaxed crystal is itself among the listed phases, and the Materials Project or the COD lists a sample in its space group.", "No moments survive from a start with parallel spins.", "The band gap is direct, at the zone-boundary point k = (0.5, 0.5, 0.5). The valence bands are as high at the zone-boundary point k = (0, 0.5, 0.5), to within 0.01 eV. Here k is in the reciprocal axes of the conventional cell."]}, "run_times": {"relaxation_and_ground_state": ["The learned potential PET-OMat, first guess at the structure, which DFT may not use (60 atoms): 48 s on 4 vCPUs (AMD EPYC).", "Our DFT code, r²SCAN+rVV10 single point, 2 runs (60 atoms, 18 k-points, spin-polarised): 18 s each on 16 vCPUs (AMD EPYC).", "Our DFT code, r²SCAN+rVV10 relaxation, 5 runs (60 atoms): from 15 s (18 k-points, 2 steps) to 71 s (18 k-points, 17 steps) on 16 vCPUs (AMD EPYC), summing to 2.6 min.", "Our DFT code, r²SCAN+rVV10 single point with band energies, 2 runs (60 atoms, 18 k-points): 20 s (bands at 45 k-points) and 37 s (bands at 108 k-points) on 16 vCPUs (AMD EPYC).", "Together these used 70 vCPU-minutes."]}}